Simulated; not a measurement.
{"formula": "Ba3MgTiWO9", "space_group": "P6_3mc", "property": "piezoelectric response", "method": {"name": "r²SCAN, from the Berry phases and stresses of strained cells, the Born charges and the vibrations at Γ, at 0 K", "program": "dft", "known_error": "In our tests of r²SCAN on three crystals like wurtzite, d₃₃ was 2 to 20% from the measured one, and a soft crystal's coefficients, or those whose electrons' and atoms' parts largely cancel, can be much further off."}, "notes": ["The coefficients are the independent ones of one domain, in Voigt's notation, with x along a and y in the plane of a and b. e is for a held strain, and d for a free crystal. Both change sign in the inverted crystal.", "The values leave out spin–orbit coupling.", "The remaining notes are on the crystal's structure and ground state.", "In a wide-gap oxide of Ti, V, Nb, Ta, Mo or W, the gap in r²SCAN is typically 0 to 15% below the measured edge of absorption, by our tests."], "caution": "Some of these results are doubtful; see the notes after them.", "values": {"largest_longitudinal_e_C_per_m2": 0.3, "largest_longitudinal_d_pC_per_N": 1.4, "largest_shear_d_pC_per_N": 1.5, "size_of_hydrostatic_d_pC_per_N": 0.7, "largest_longitudinal_g_mV_m_per_N": 7.0, "largest_thickness_coupling_k2_percent": 0.2, "largest_shear_thickness_coupling_k2_percent": 0.1, "largest_clamped_film_e31f_C_per_m2": 0.12, "largest_harvesting_figure_GPa": 0.08, "e_C_per_m2": {"e15": -0.03, "e31": -0.02, "e33": 0.3}, "d_pC_per_N": {"d15": -0.6, "d31": -0.3, "d33": 1.4}, "elastic_constants_GPa": {"C11": 217, "C12": 79.4, "C13": 60.5, "C33": 245, "C44": 51.4}}, "structure": {"cell": {"a": 5.801, "c": 14.18}, "sites": [["Ba", "2a", 0, 0, 0], ["Ba", "2b", "1/3", "2/3", 0.146], ["Ba", "2b", "1/3", "2/3", 0.8379], ["Mg", "2a", 0, 0, 0.243], ["Ti", "2b", "1/3", "2/3", 0.6019], ["W", "2b", "1/3", "2/3", 0.4003], ["O", "6c", 0.1711, 0.8289, 0.6611], ["O", "6c", 0.1737, 0.8263, 0.331], ["O", "6c", 0.4825, 0.5175, 0.4907]], "relaxed_in": "r²SCAN", "starting_structure": "a calculated one from the Materials Project"}, "ground_state": {"method": "r²SCAN", "program": "dft", "energy_above_hull_meV_per_atom": 10, "magnetic_order": "none"}, "notes_on_the_results": {"notes": ["The longitudinal e is largest in size along c, at +0.30 C/m². Of that, +0.05 comes from the electrons with the atoms held, and +0.25 from the atoms' shifts, to which the vibration at 266 cm⁻¹ (47% O and 37% W, by kinetic energy) gives +0.48.", "A plate's most nearly longitudinal thickness vibration has a coupling k² of up to 0.2%, with the plate's normal along c. Along it, the static permittivity with the cell held is 22.6, and the stiffness against stretching is 245 GPa. A shear thickness vibration's k² is up to 0.1%, with the normal along any direction 39° from c. Its motion is along (x, y, z) = (0.85, 0.00, −0.53) if the normal lies between x and z, with an e of 0.11 C/m² in size and a stiffness at zero field of 81.8 GPa. The static permittivity along that normal is 21.3.", "In a film that its substrate holds in the plane, the transverse coefficient e₃₁,f, which is the charge on its faces for a stretch in the plane, is up to 0.12 C/m² in size, with the film's normal along any direction 64° from c. With that normal, e₃₁,f is +0.12 C/m² for a stretch along (x, y, z) = (−0.44, 0.00, 0.90) if the normal lies between x and z, against 0.00 for one across that. Of the +0.12, +0.09 comes from the electrons with the atoms held, and +0.03 from the atoms' shifts. The harvesting figure e₃₁,f²/ε is up to 0.08 GPa, with the normal along any direction 64° from c, where the film's relative permittivity is 20.0.", "In size, the largest longitudinal d is 1.4 pC/N, along c. The largest voltage coefficient g of a plate with electrodes on its faces, which is d over the free crystal's permittivity, both along its normal, is 7.0 mV m/N, along c. The largest shear coefficient of any cut is 1.5 pC/N in size, with the field along any direction 33° from c, and the shear in a plane that contains the field. The hydrostatic coefficient, which is the polarisation that an equal pressure on all sides gives, is 0.7 pC/N in size. For a field along the polar axis, in whichever sense gives the larger result, the least of the three principal strain coefficients is −0.3 pC/N. That is no further from zero than its error of 0.8 pC/N, so its sign isn't settled."]}, "run_times": {"this_property": ["r²SCAN DFPT Γ-point phonons, permittivity and Born charges with their ground state (30 atoms, 32 k-points, further k-points of its own for the field's response): 2.8 min on 16 vCPUs (Intel Xeon).", "r²SCAN single point with Berry-phase polarisation, 3 runs (30 atoms, 50 k-points): 36 to 37 s each on 4 vCPUs (Intel Xeon), summing to 1.8 min.", "r²SCAN single point with Berry-phase polarisation, 2 runs (30 atoms, 50 k-points): 11 to 28 s each on 16 vCPUs.", "Together these used 62 vCPU-minutes."]}}